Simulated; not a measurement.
{"formula": "Sr6P2NCl3", "space_group": "C2/m", "property": "relaxed structure and formation energy", "method": {"name": "r²SCAN+rVV10", "program": "dft"}, "notes": ["A learned potential took the relaxation's first steps, and DFT finished it. No distortion of lower symmetry was looked for, except any that an order of spins or orbitals brings, so the crystal may be unstable against one.", "The hull is built from a list of measured and predicted phases of these elements, in the same method. Most of those were relaxed by a learned potential and then loosely by DFT, which in a few left the potential's cell as it was.", "A label such as Sr1 counts that element's sites, in the structure's order.", "Our list of phases has no other structure of this formula, so none was compared.", "The gap in r²SCAN+rVV10 is typically 20 to 30% too narrow, by our tests."], "values": {"formation_energy_eV_per_atom": -1.873, "energy_above_hull_meV_per_atom": 38, "cohesive_energy_eV_per_atom": 4.16, "band_gap_eV": 1.79, "gap_is_direct": false, "least_direct_gap_eV": 1.86, "density_g_per_cm3": 3.58, "volume_Å3_per_atom": 27.35, "magnetic_order": "none", "dimensions_of_bonding": 3, "is_polar": false, "nearest_neighbours_Å": {"Sr–N": 2.66, "Sr–P": 2.95, "Sr–Cl": 3.09}, "neighbours": {"Sr1": "1 N at 2.66 Å, 2 P at 2.95 Å and 3 Cl (2 at 3.09 and 1 at 3.37 Å) [SrNP₂Cl₃ octahedron, angles 81 to 98°]", "Sr2": "1 N at 2.68 Å, 2 P at 2.95 and 2.96 Å and 3 Cl (1 at 3.10, 1 at 3.11 and 1 at 3.39 Å) [SrNP₂Cl₃ octahedron, angles 83 to 98°]", "P": "6 Sr (4 at 2.95 and 2 at 2.96 Å)", "N": "6 Sr (2 at 2.66 and 4 at 2.68 Å)", "Cl1": "6 Sr (4 at 3.11 and 2 at 3.37 Å)", "Cl2": "6 Sr (2 at 3.09, 2 at 3.10 and 2 at 3.39 Å)"}, "shortest_distances_of_other_pairs_Å": {"Sr–Sr": 3.68}, "lowest_mixture_of_other_formulas": [{"formula": "Sr2PCl", "space_group": "I4_1/amd", "share_of_atoms": 0.667, "formation_energy_eV_per_atom": -1.99, "structure_is_from": "our own calculations"}, {"formula": "Sr2NCl", "space_group": "R-3m", "share_of_atoms": 0.333, "formation_energy_eV_per_atom": -1.751, "structure_is_from": "the Materials Project"}], "energy_above_that_mixture_meV_per_atom": 38}, "structure": {"cell": {"a": 7.338, "b": 12.723, "c": 7.444, "beta": 109.15}, "sites": [["Sr", "4i", 0.235, 0, 0.7942], ["Sr", "8j", 0.222, 0.1521, 0.21], ["P", "4g", 0, 0.3326, 0], ["N", "2a", 0, 0, 0], ["Cl", "2d", 0, 0.5, 0.5], ["Cl", "4h", 0, 0.1626, 0.5]], "relaxed_in": "r²SCAN+rVV10", "before_relaxation": {"source": "a calculated one from the Alexandria database", "space_group": "C2/m", "cell": {"a": 7.388, "b": 12.83, "c": 7.593, "beta": 108.75}, "sites": [["Sr", "4i", 0.2368, 0, 0.7966], ["Sr", "8j", 0.2198, 0.1516, 0.2063], ["P", "4g", 0, 0.3325, 0], ["N", "2a", 0, 0, 0], ["Cl", "2d", 0, 0.5, 0.5], ["Cl", "4h", 0, 0.1598, 0.5]]}}, "notes_on_the_results": {"notes": ["Through its 2 P, 1 N and 3 Cl, each Sr shares edges with 12 Sr, and corners with 6 Sr (Sr–N/P/Cl–Sr 172 to 180°).", "The formation energy is relative to fcc Sr (ferromagnetic in r²SCAN+rVV10, unlike the real metal; the moments lower that metal by about 8 meV per Sr atom), black P (measured enthalpies usually start from red P or else from white P, which lies higher), N₂ molecules and Cl₂ molecules.", "No moments survive from a start with parallel spins.", "The band gap is indirect, from a point near k = (0.67, 0, −0.4) to the zone-boundary point k = (0.5, 0.5, −0.5). The least direct gap lies at the zone-boundary point k = (0, 1, 0). Here k is in the reciprocal axes of the conventional cell."], "on_the_method": {"known_error": "On compounds with a large volume per atom in our tests, it missed measured formation enthalpies by 0.06 eV per atom and volumes by 1.7% on average. Its competing phases and elements may have used any of our builds. Put on one zero, their energies agreed within 0.13 meV per atom in nine of ten, but about one magnetic run in fifty ended in another state."}}, "run_times": {"relaxation_and_ground_state": ["The learned potential PET-MAD, first guess at the structure, which DFT may not use (12 atoms): 13 s on 4 vCPUs (AMD EPYC).", "r²SCAN+rVV10 single point (12 atoms, 3×3×3 k-mesh, spin-polarised): 27 s on 4 vCPUs (Intel Xeon).", "r²SCAN+rVV10 single point (12 atoms, 5×5×5 k-mesh): 4 s on 16 vCPUs (AMD EPYC).", "r²SCAN+rVV10 relaxation (12 atoms, 3×3×3 k-mesh, 5 steps): 4 s on 16 vCPUs (AMD EPYC).", "r²SCAN+rVV10 single point with band energies, 2 runs (12 atoms, 3×3×3 k-mesh): 8 s (bands at 34 k-points) and 13 s (bands at 78 k-points) on 16 vCPUs (Intel Xeon).", "r²SCAN+rVV10 single point with band energies, 2 runs (12 atoms, 3×3×3 k-mesh): 12 s (bands at 25 k-points) and 16 s (bands at 17 k-points) on 4 vCPUs (Intel Xeon).", "Together these used 12 vCPU-minutes."]}}